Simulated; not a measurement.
{"formula": "Re2Al", "space_group": "I4/mmm", "property": "relaxed structure and ground state", "method": {"name": "r²SCAN", "program": "VASP 6.6.1", "in_general": "The crystal is relaxed with density functional theory in VASP, a plane-wave PAW code, using r²SCAN, a meta-GGA functional, with spin. DFT starts from a learned potential's guess (PET-MAD or PET-OMat) where that lies near the starting structure, and from the starting structure too where the guess goes far. A few collinear magnetic orders are tried wherever a moment survives, and the relaxation keeps the starting symmetry unless such an order lowers it. All this is at 0 K, for perfectly ordered crystals, without zero-point energy, spin–orbit coupling, a Hubbard U or long-range dispersion forces. VASP gives the energies, forces and stresses, and our own optimiser moves the atoms and the cell, with the stress corrected for the finite cutoff."}, "structure": {"cell": {"a": 2.984, "c": 9.553}, "sites": [["Re", "4e", 0, 0, 0.3307], ["Al", "2a", 0, 0, 0]], "relaxed_in": "r²SCAN", "starting_structure": "a calculated one from the Materials Project", "before_relaxation": {"space_group": "I4/mmm", "cell": {"a": 2.994, "c": 9.54}, "sites": [["Re", "4e", 0, 0, 0.331], ["Al", "2a", 0, 0, 0]]}}, "values": {"volume_Å3_per_atom": 14.17, "density_g_per_cm3": 15.6, "formation_energy_eV_per_atom": -0.307, "cohesive_energy_eV_per_atom": 6.43, "band_gap_eV": 0.0, "magnetic_order": "none"}, "notes_on_the_results": {"notes": ["Relaxed Re₂Al: space group I4/mmm, 3 atoms in the primitive cell, 14.17 Å³ per atom, 15.60 g/cm³", "Neighbours: Re has 9 Re (4 at 2.61, 4 at 2.98 and 1 at 3.23 Å) and 4 Al at 2.66 Å [1 more Al at 3.16 Å]. Al has 8 Re at 2.66 Å and 4 Al at 2.98 Å.", "Formation energy: −0.307 eV per atom, from hcp Re (space group P6_3/mmc) and fcc Al (space group Fm-3m).", "Cohesive energy: 6.43 eV per atom, from free atoms. The elements' own are Re 7.39, Al 3.60.", "Magnetism: no moments. No lower state came from starting with parallel spins.", "Band gap (r²SCAN): none, so it is a metal. The density of states at the Fermi level, averaged over about 0.1 eV, is 0.45 per eV per atom."]}, "run_times": {"this_calculation": ["VASP, r²SCAN single point, 3 runs (3 atoms, light settings): from 22 s (100 k-points, spin-polarised) to 53 s (576 k-points, spin-polarised) on 4 vCPUs (AMD EPYC), summing to 1.7 min.", "The learned potential PET-OMat, finite-difference Hessian to precondition DFT's relaxation, 2 runs (3 atoms): 7 s each on 4 vCPUs (Intel Xeon).", "VASP, r²SCAN relaxation (3 atoms, 512 k-points, 2 steps): 53 s on 4 vCPUs (AMD EPYC).", "VASP, r²SCAN relaxation (3 atoms, 2,700 k-points, 3 steps): 2.6 min on 16 vCPUs (AMD EPYC).", "VASP, r²SCAN single point with band energies (3 atoms, 1,125 k-points, bands at 256 k-points): 85 s on 4 vCPUs (AMD EPYC).", "Together these used 58 vCPU-minutes."]}}